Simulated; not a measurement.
{"formula": "PtSe", "space_group": "P4_2/mmc", "property": "elastic stiffness", "method": {"name": "r²SCAN, from the stresses under strains of about 1% with the atoms relaxed, at 0 K", "program": "dft", "known_error": "In our tests of r²SCAN on semiconductors and insulators without moments, the bulk modulus was typically 6% from the measured one (167 crystals), and the shear modulus 4%, mostly too high (57)."}, "notes": ["The constants are the independent ones, in Voigt's notation, with x along a and y in the plane of a and b.", "The first three moduli are a polycrystal's, as Hill's means of Reuss's and Voigt's bounds, and they give the sound speeds and the Debye temperature. The hydrostatic bulk modulus is a single crystal's, in the limit of zero pressure. The minimum conductivity is Cahill's estimate of what vibrations alone would carry in the same solid fully disordered, at high temperature, and isn't the crystal's.", "An elastically stable crystal can still have unstable vibrations.", "The values leave out spin–orbit coupling.", "The remaining notes are on the crystal's structure and ground state.", "The ground state's two gaps alone don't show whether spin–orbit coupling has inverted the bands."], "caution": "Some of these results are doubtful; see the notes after them.", "structure": {"cell": {"a": 3.669, "c": 6.432}, "sites": [["Pt", "2c", 0, 0.5, 0], ["Se", "2e", 0, 0, 0.25]], "relaxed_in": "r²SCAN", "starting_structure": "a calculated one, made by putting other elements into a structure from the Materials Project or the Crystallography Open Database and relaxing it with the learned potential PET-OMat"}, "values": {"bulk_modulus_GPa": 118, "shear_modulus_GPa": 25.3, "young_modulus_GPa": 70.9, "poisson_ratio": 0.4, "elastically_stable": true, "elastic_constants_GPa": {"C11": 172, "C12": 48.2, "C13": 106, "C33": 271, "C44": 18.6, "C66": 7.5}, "density_g_per_cm3": 10.5, "hydrostatic_bulk_modulus_GPa": 110, "bulk_modulus_bounds_GPa": [110, 126], "shear_modulus_bounds_GPa": [18.0, 32.6], "universal_anisotropy_index": 4.2, "bulk_over_shear_modulus": 4.67, "young_moduli_along_x_y_z_GPa": [130, 130, 169], "linear_compressibilities_along_x_y_z_per_TPa": [4.44, 4.44, 0.21], "longitudinal_sound_speed_km_per_s": 3.8, "transverse_sound_speed_km_per_s": 1.55, "mean_sound_speed_km_per_s": 1.76, "debye_temperature_K": 188, "minimum_lattice_thermal_conductivity_W_per_m_K": 0.49}, "ground_state": {"method": "r²SCAN", "program": "dft", "energy_above_hull_meV_per_atom": 17, "magnetic_order": "none"}, "notes_on_the_results": {"notes": ["The crystal is so anisotropic that its polycrystal's shear modulus, and what follows from that, is only a rough guide.", "The remaining notes are on the crystal's structure and ground state.", "In r²SCAN, a gap as narrow as this crystal's is often half the real one, or less."]}, "run_times": {"this_property": ["r²SCAN relaxation in a fixed cell for the elastic constants, 4 runs (4 atoms, 4,800 k-points): from 13 s (1 step) to 89 s (4 steps) on 16 vCPUs (AMD EPYC), summing to 3.2 min."]}}